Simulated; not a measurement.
{"formula": "CsUZrTe5", "space_group": "Pmma", "property": "surface energy and work function", "of": {"face": "(0 1 1)", "termination": "Te, with U at 0.21 Å beneath it as cut"}, "method": {"name": "r²SCAN+rVV10 on a slab", "program": "dft", "known_error": "In our r²SCAN tests on four faces of Fe and Ni, work functions were 0.25 to 1.0 eV too low, and Fe's mean surface energy matched measurement; other magnets' are untested."}, "notes": ["The slab was started in the crystal's magnetic order, and no other was tried at the face.", "Its f electrons can settle in other orbitals than the crystal's, which isn't checked directly. In our tests that moved a metal's surface energy by about 0.1 J/m², and made an oxide's far too high.", "The surface stress is rough: in our test on one face of a metal, it went from 0.8 to 1.9 N/m with the mesh and the thickness.", "The moments are sizes, for each element's outermost atoms, however deep those lie. Each is within a sphere whose radius is about 0.4 of its atom's shortest bond, so a change in that bond at the face changes the value by that alone.", "The cut breaks 9.4 Cs–Te (3.90 to 4.19 Å) and 4.7 U–Te (3.15 Å) bonds per nm², for the two new faces together.", "The slab is bare and stoichiometric. A learned potential (PET-OMat) chose its cut and starting positions, from which r²SCAN+rVV10 relaxed it. A reconstruction may have been missed, and no other thickness was tried.", "The values leave out spin–orbit coupling.", "The remaining notes are on the crystal's structure and ground state.", "A partly filled 5f shell has several states in r²SCAN, and a calculation can end in one that is up to 0.1 eV per atom above the lowest, with another gap and another ranking of the magnetic orders. In our tests, r²SCAN's volumes for metals with moments on uranium ran from 4% too small to 7% too large.", "DFT can miss strong correlation in the 5f bands of uranium, so the real states at the Fermi level may be quite different.", "r²SCAN+rVV10 can give a metal moments that are too large, or that the real one lacks, and can choose the wrong order."], "caution": "Some of these results are doubtful; see the notes after them.", "structure": {"cell": {"a": 6.299, "b": 8.374, "c": 10.61}, "sites": [["Cs", "2e", 0.25, 0, 0.2127], ["U", "2f", 0.25, 0.5, 0.6621], ["Zr", "2b", 0, 0.5, 0], ["Te", "2f", 0.25, 0.5, 0.2284], ["Te", "4h", 0, 0.2468, 0.5], ["Te", "4k", 0.25, 0.2492, 0.8804]], "relaxed_in": "r²SCAN+rVV10", "starting_structure": "a measured one from the Crystallography Open Database", "slab": {"atoms": 64, "thickness_A": 13.1, "surface_cell": {"a": 6.3, "b": 27.03, "gamma": 90.0}}}, "values": {"surface_energy_J_per_m2": 0.44, "work_function_eV": 4.35, "tensile_surface_stress_averaged_over_directions_N_per_m": -0.1, "outer_atoms_move_out_from_slab_middle_A": {"Te": -0.01}, "moment_within_spheres_of_topmost_atoms_μB": {"U": 2.39}, "their_moment_within_spheres_in_the_crystal_μB": {"U": 2.32}}, "ground_state": {"method": "r²SCAN+rVV10", "program": "dft", "energy_above_hull_meV_per_atom": 0, "magnetic_order": "antiferromagnetic", "kind_of_order_is_decided_in_this_method": false}, "notes_on_the_results": {"notes": ["Those differ slightly, which adds to the error of any difference between the runs, and can by itself fail a check.", "The remaining notes are on the crystal's structure and ground state.", "The ground state's moments on uranium are the spins alone, without the orbital moments that spin–orbit coupling brings. The real moments on uranium, and their order, may be quite different, and in many such metals they vanish.", "The magnetic order is undecided, since the lowest states are too close to rank with confidence."]}, "run_times": {"this_property": ["The learned potential PET-OMat, first guess at the structure, which DFT may not use (32 atoms): 11 s on 4 vCPUs (AMD EPYC).", "The learned potential PET-OMat, screening and relaxations of candidate slabs, 3 runs (at most 96 atoms): from 1.9 min (1 face) to 8.8 min (12 faces) on 16 vCPUs, summing to 13 min.", "r²SCAN+rVV10 relaxation in a fixed cell (32 atoms, 24 k-points, spin-polarised, cell with vacuum, 5 steps): 36 min on 16 vCPUs (Intel Xeon).", "r²SCAN+rVV10 relaxation in a fixed cell, 2 runs (64 atoms, spin-polarised, cell with vacuum): 97 min (9 k-points, 4 steps) and 2.5 h (12 k-points, 11 steps) on 32 vCPUs.", "r²SCAN+rVV10 single point, 2 runs (32 atoms, spin-polarised, cell with vacuum): 5.1 min (36 k-points) and 5.5 min (54 k-points) on 16 vCPUs (Intel Xeon).", "r²SCAN+rVV10 single point, 3 runs (32 atoms, spin-polarised): from 6.9 min (252 k-points) to 15 min (180 k-points) on 16 vCPUs, summing to 32 min.", "r²SCAN+rVV10 single point (64 atoms, 18 k-points, spin-polarised, cell with vacuum): 30 min on 32 vCPUs (AMD EPYC).", "r²SCAN+rVV10 relaxation in a fixed cell (32 atoms, 18 k-points, spin-polarised, cell with vacuum, 6 steps): 4.1 min on 16 vCPUs (Intel Xeon).", "r²SCAN+rVV10 single point, with its SCF unconverged, 2 runs (64 atoms, 20 k-points, spin-polarised, cell with vacuum): 64 min to 2.1 h each on 32 vCPUs (AMD EPYC).", "r²SCAN+rVV10 single point, out of memory (64 atoms, 20 k-points, spin-polarised, cell with vacuum): 6 s on 32 vCPUs (AMD EPYC).", "Together these used 276 vCPU-hours.", "These runs were for 4 cuts of its faces together."]}}